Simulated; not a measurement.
{"formula": "C6H18FeHgN4Sb2Se5", "space_group": "P-1", "property": "effective masses", "method": {"name": "r²SCAN+rVV10 without spin–orbit coupling or phonons, as the bare bands' conductivity masses, averaged over each edge's carriers at 300 K", "program": "The DFT code and BoltzTraP2 26.3.1"}, "notes": ["A carrier's mass is the harmonic mean over directions.", "The distance to the next band is the least at one k-point, among the states within 0.1 eV of the edge.", "The moments are held in their order, which a real crystal may have lost at 300 K. Another order, even of nearly the same energy, can halve or double a heavy mass.", "Values are capped at 50 mₑ. A heavier mass is only rough, and the interpolation's noise can make it far too light.", "Coordinates of k are in the reciprocal axes of the conventional cell.", "The remaining notes are on the crystal's structure and ground state.", "Without a U, the gap in r²SCAN+rVV10 of a compound with moments on an open d shell can be several times too narrow.", "r²SCAN+rVV10 can choose the wrong magnetic order, or give one to a crystal that really has none."], "caution": "Some of these results are doubtful; see the notes after them.", "structure": {"cell": {"a": 7.475, "b": 10.574, "c": 12.613, "alpha": 69.1, "beta": 79.83, "gamma": 88.03}, "sites": [["N", "2i", 0.0069, 0.2652, 0.2767], ["N", "2i", 0.1735, 0.9574, 0.2362], ["N", "2i", 0.2125, 0.2252, 0.0806], ["N", "2i", 0.4811, 0.2258, 0.2086], ["H", "2i", -0.0053, 0.1133, 0.0711], ["H", "2i", 0.0384, 0.9294, 0.265], ["H", "2i", 0.0522, 0.3514, 0.2845], ["H", "2i", 0.0366, 0.3661, -0.0143], ["H", "2i", 0.0928, 0.777, 0.6532], ["H", "2i", 0.1465, 0.7848, 0.8264], ["H", "2i", 0.1577, 0.612, 0.8403], ["H", "2i", 0.1597, 0.903, 0.0901], ["H", "2i", 0.1637, 0.4263, 0.0651], ["H", "2i", 0.1769, 0.143, 0.9538], ["H", "2i", 0.2451, 0.8774, 0.2789], ["H", "2i", 0.3644, 0.9821, 0.088], ["H", "2i", 0.3637, 0.6463, 0.9522], ["H", "2i", 0.3997, 0.3468, 0.9332], ["H", "2i", 0.4319, 0.4184, 0.0996], ["H", "2i", 0.4312, 0.8512, 0.79], ["H", "2i", 0.4724, 0.1847, 0.0085], ["H", "2i", 0.4805, 0.7287, 0.7394], ["Hg", "2i", 0.1599, 0.3333, 0.72], ["Fe", "2i", 0.219, 0.1321, 0.2748], ["Sb", "2i", 0.2985, 0.5732, 0.3777], ["Sb", "2i", 0.4274, 0.1709, 0.5342], ["C", "2i", 0.0671, 0.6975, 0.8312], ["C", "2i", 0.0884, 0.3384, 0.0672], ["C", "2i", 0.143, 0.1189, 0.0473], ["C", "2i", 0.2165, 0.9832, 0.1112], ["C", "2i", 0.3988, 0.2714, 0.0199], ["C", "2i", 0.495, 0.3269, 0.091], ["Se", "2i", 0.127, 0.3421, 0.4966], ["Se", "2i", 0.164, 0.6143, 0.1924], ["Se", "2i", 0.252, 0.0028, 0.4785], ["Se", "2i", 0.3176, 0.0887, 0.7555], ["Se", "2i", 0.4027, 0.5267, 0.6858]], "relaxed_in": "r²SCAN+rVV10", "starting_structure": "a measured one from the Crystallography Open Database"}, "values": {"electron_mass_mₑ": "over 50", "electron_masses_by_direction_mₑ": {"at 15° from [1−10]": 22, "at 19° from a": "over 50", "at 2° from the normal to the ab plane": "over 50"}, "electron_mass_within_layers_mₑ": 35, "electron_density_of_states_mass_mₑ": 13, "effective_density_of_conduction_states_at_300_K_per_cm3": 1.1e+21, "conduction_bottom_at": "near k = (−0.29, 0.03, 0.09)", "distance_to_the_next_conduction_band_of_its_spin_eV": 0.16, "hole_mass_mₑ": "over 50", "hole_masses_by_direction_mₑ": {"at 18° from c": "over 50", "at 19° from the normal to the ac plane": "over 50", "at 28° from the normal to the bc plane": "over 50"}, "hole_mass_within_layers_mₑ": "over 50", "hole_density_of_states_mass_mₑ": 18, "effective_density_of_valence_states_at_300_K_per_cm3": 1.9e+21, "valence_top_at": "zone-boundary point k = (0.5, −0.5, 0)", "distance_to_the_next_valence_band_of_its_spin_eV": 0.54}, "ground_state": {"method": "r²SCAN+rVV10", "program": "dft", "energy_above_hull_meV_per_atom": 80, "magnetic_order": "antiferromagnetic"}, "notes_on_the_results": {"notes": ["The conduction band comes within 0.02 eV of its bottom at a point near k = (0.33, 0, 0.33) too.", "Electrons, whose edge lies at a point near k = (−0.29, 0.03, 0.09): 22.1 mₑ at 15° from [1−10], 79 at 19° from a and 660 at 2° from the normal to the ab plane, with a harmonic mean of 51. Within the layers the mass runs from 22.1 mₑ at 15° from [1−10] to 79 at 19° from a, with a harmonic mean of 34.6, or 30.7 with the heavier counted as 50. Their band comes within 0.02 eV of that edge at a point near k = (0.33, 0, 0.33), where the gap counts as direct. Their density-of-states mass, with all bands and valleys, is 12.7 mₑ. At the edge's own wavevector, the next band of its spin lies 0.32 eV higher. Among the states within 0.1 eV of the edge, that vertical distance falls to about 0.16 eV.", "The valence band comes within 0.02 eV of its top at a point near k = (0.33, 0, 0.33) too.", "Holes, whose edge lies at the zone-boundary point k = (0.5, −0.5, 0): 650 mₑ at 18° from c, 1300 at 19° from the normal to the ac plane and 1600 at 28° from the normal to the bc plane, with a harmonic mean of 1000. Within the layers the mass runs from 1000 mₑ at 10° from [110] to 1600 at 9° from [1−10], with a harmonic mean of 1200. Their band comes within 0.02 eV of that edge at a point near k = (0.33, 0, 0.33), where the gap counts as direct. Their density-of-states mass, with all bands and valleys, is 17.8 mₑ. At the edge's own wavevector, the next band of its spin lies 0.66 eV lower. Among the states within 0.1 eV of the edge, that vertical distance falls to about 0.54 eV.", "HSE06 puts the conduction bottom at zone-boundary point k = (0.5, 0, 0), so the electrons' masses may differ from these.", "HSE06 puts the valence top at zone-boundary point k = (0.5, 0, 0), so the holes' masses may differ from these.", "The gap of these bands, 1.06 eV, is well under HSE06's, 2.19, but HSE06 can overstate the gaps of such compounds, so either may be the nearer."], "on_the_method": {"known_error": "We have no test on magnets or on bands as narrow as its electrons' and holes', whose masses depend strongly on the functional, and whose real carriers often hop as small polarons."}}, "run_times": {"this_property": ["r²SCAN+rVV10 single point with band energies, 6 runs (74 atoms, 48 k-points, spin-polarised): from 2.9 min (bands at 2 k-points) to 19 min (bands at 320 k-points) on 16 vCPUs (Intel Xeon), summing to 75 min.", "BoltzTraP2, band interpolation and Boltzmann transport (74 atoms, 10 bands, 475 irreducible k-points): 4 s on 4 vCPUs (Intel Xeon).", "Together these used 20 vCPU-hours."]}}